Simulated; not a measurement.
{"formula": "Au2CuAl", "space_group": "Fm-3m", "property": "shifts of the vibrations at Γ with pressure", "method": {"name": "harmonic modes at Γ, from force constants by perturbation theory in r²SCAN, in cells with 2% less and more volume, with the shape and atoms relaxed", "program": "The DFT code, with our own scripts for the modes and their slopes", "known_error": "In our only test on a metal, Sb, the slope was nearly twice the measured one, while in 14 insulators without moments, half of 62 measured slopes, all under 10 cm⁻¹ per GPa, were met within 0.4."}, "notes": ["A Grüneisen parameter is −d ln ν/d ln V, and a slope is that times the frequency over the bulk modulus, both at zero pressure and 0 K.", "In our tests, two codes' Grüneisen parameters differed by up to 0.15 for lines above 170 cm⁻¹, and mostly by up to 0.4 for those from 90 to 150, and none under 90 was compared. For a line near 90 cm⁻¹ that pressure softens fast, they were −5.9 and −4.4.", "In our tests on 20 non-magnetic metals in r²SCAN, 1.5 times the k-points along each axis changed the highest line's Grüneisen parameter by 3% or less in 18, and by 10 and 14% in the other two.", "The k-points can move a metal's low modes far: in our tests a denser mesh raised one by half in one metal, and made a large imaginary one real in another.", "Wavevectors q are in the reciprocal axes of the conventional cell.", "The values leave out spin–orbit coupling."], "caution": "Some of these results are doubtful; see the notes after them.", "values": {"highest_mode_slope_cm-1_per_GPa": 4.0, "highest_mode_gruneisen_parameter": 2.79, "least_gruneisen_parameter_of_modes_from_50_cm-1": 2.79, "modes": [{"frequency_cm-1": 96, "symmetry": "T2g", "allowed_in": "Raman", "gruneisen_parameter": 3.1, "slope_cm-1_per_GPa": 1.9, "kinetic_energy_and_motion": "Au 100%"}, {"frequency_cm-1": 151, "symmetry": "T1u", "allowed_in": "infrared", "gruneisen_parameter": 3.1, "slope_cm-1_per_GPa": 3.0, "kinetic_energy_and_motion": "Cu 87%"}, {"frequency_cm-1": 223, "symmetry": "T1u", "allowed_in": "infrared", "gruneisen_parameter": 2.79, "slope_cm-1_per_GPa": 4.0, "kinetic_energy_and_motion": "Al 94%"}], "bulk_modulus_GPa": 154}, "structure": {"cell": {"a": 6.23}, "sites": [["Au", "8c", 0.25, 0.25, 0.25], ["Cu", "4a", 0, 0, 0], ["Al", "4b", 0.5, 0.5, 0.5]], "relaxed_in": "r²SCAN", "starting_structure": "a calculated one from the Open Quantum Materials Database"}, "ground_state": {"method": "r²SCAN", "program": "dft", "energy_above_hull_meV_per_atom": 0, "magnetic_order": "none"}, "notes_on_the_results": {"notes": ["If it's really a metal, free electrons largely hide the infrared lines.", "Its harmonic spectrum, by frozen waves, leaves it unsettled whether any mode is imaginary. The lowest came out at 11i cm⁻¹ at q = (2/3, 2/3, 0)."]}, "run_times": {"this_property": ["r²SCAN relaxation in a fixed cell, 3 runs (4 atoms, 15×15×15 k-mesh, 1 step): 11 to 16 s each on 4 vCPUs (Intel Xeon), summing to 42 s.", "r²SCAN DFPT Γ-point phonons with their ground state, 3 runs (4 atoms, 15×15×15 k-mesh): 2.5 to 3.5 min each on 16 vCPUs (Intel Xeon), summing to 8.8 min.", "Together these used 2.4 vCPU-hours."]}}